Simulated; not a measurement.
{"formula": "Co3B", "space_group": "Pnma", "property": "Raman spectrum", "method": {"name": "harmonic modes at Γ, from force constants by displacements in r²SCAN", "program": "The DFT code, with our own scripts for the modes and their symmetries", "known_error": "In our tests on 8 metals, half of 23 measured Raman lines were met within 2.1%, but three were 13 to 15% off; none of those crystals had an imaginary mode at Γ."}, "notes": ["Only a few kinds of bond are examined in naming a mode's motion, so it may also stretch others.", "The lines' areas aren't calculated.", "Scattering by magnons is left out.", "A negative frequency is an imaginary one.", "The k-points can move a metal's low modes far: in our tests a denser mesh raised one by half in one metal, and made a large imaginary one real in another.", "The remaining notes are on the crystal's structure and ground state.", "r²SCAN puts the magnetic metals Cr, Fe and Co too low in energy beside many of their compounds, so one that has been made can seem unstable, most of all where that element is among its competing phases.", "r²SCAN can give a metal moments that are too large, or that the real one lacks, and can choose the wrong order."], "caution": "Some of these results are doubtful; see the notes after them.", "values": {"lines_allowed_by_symmetry": 24, "total_efficiency_1e-9_per_cm_per_sr": null, "optical_modes_by_where_symmetry_allows_them": {"Raman": "7Ag + 5B1g + 7B2g + 5B3g", "infrared": "6B1u + 4B2u + 6B3u", "neither Raman nor infrared": "5Au"}}, "structure": {"cell": {"a": 5.11, "b": 6.571, "c": 4.403}, "sites": [["Co", "4c", 0.0229, 0.25, 0.1345], ["Co", "8d", 0.1837, 0.0594, 0.6507], ["B", "4c", 0.3801, 0.25, 0.9392]], "relaxed_in": "r²SCAN", "starting_structure": "a measured one from the Crystallography Open Database"}, "ground_state": {"method": "r²SCAN", "program": "dft", "energy_above_hull_meV_per_atom": 36, "magnetic_order": "ferromagnetic"}, "notes_on_the_results": {"notes": ["In frozen waves, with the same functional and other k-points, the mode nearest to the one at 368i cm⁻¹ lies at 170i, so that frequency is doubtful.", "In r²SCAN the crystal has no gap, so any laser would be in resonance.", "Unless it comes from the unevenness of this run's forces, an imaginary frequency means that in r²SCAN the crystal would distort along that vibration. Moving the atoms along the vibration at 368i cm⁻¹ would lower the space group to P2_1/m.", "The forces are far from proportional to the displacements, so these frequencies are rough.", "Its harmonic spectrum, by frozen waves, has a mode of 170i cm⁻¹ at Γ, so the crystal may distort at 0 K, and all of this is for the undistorted structure. r²SCAN can invent an imaginary mode in a magnetic metal: in our test it gave a stable ferromagnet (hcp Co) a large one, in two programs."]}, "run_times": {"this_property": ["r²SCAN finite-difference Γ-point phonons with their ground state (16 atoms, 560 k-points, spin-polarised): 2.6 h on 16 vCPUs (AMD EPYC)."]}}